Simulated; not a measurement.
{"formula": "Ag2CdGeS4", "space_group": "Pna2_1", "property": "Raman spectrum", "method": {"name": "harmonic modes at Γ, from force constants, Born charges and Raman tensors by perturbation theory in r²SCAN, with Placzek's formula for a powder's areas at 532 nm and 300 K, off resonance", "program": "The DFT code, with our own scripts for the modes, their symmetries and their areas", "known_error": "In our tests on 40 insulators, half of 110 measured Raman lines were met within 1.4%, and nine in ten within 7%; the line of largest area was the one that is measured strongest in 8 of 10 crystals (whose spectra we took from memory), and no efficiency was set against a measured one."}, "notes": ["Strongest means of largest area. Widths aren't calculated, and a narrow line may stand taller.", "Only a few kinds of bond are examined in naming a mode's motion, so it may also stretch others.", "Polar modes are given at their transverse frequencies, with only the Raman area that is scattered within about 15 cm⁻¹ of those. Their longitudinal and oblique waves scatter at other frequencies, and are left out of the lines, the total and the shares.", "The remaining notes are on the crystal's structure and ground state.", "r²SCAN puts Cu's and Ag's filled d levels too high, so such a compound's gap is typically 0.6 to 1.1 eV too narrow, and can close."], "caution": "Some of these results are doubtful; see the notes after them.", "values": {"lines_allowed_by_symmetry": 93, "strongest_line_cm-1": 357, "strongest_line_percent_of_area": 35, "strongest_line_efficiency_1e-9_per_cm_per_sr": 2800, "total_efficiency_1e-9_per_cm_per_sr": 7800, "lines": [{"frequency_cm-1": 27, "symmetry": "B1", "area_percent_of_strongest": null, "kinetic_energy_and_motion": "Ag 62%, S 18%"}, {"frequency_cm-1": 28, "symmetry": "A1", "area_percent_of_strongest": null, "kinetic_energy_and_motion": "Ag 78%"}, {"frequency_cm-1": 29, "symmetry": "A2", "area_percent_of_strongest": null, "kinetic_energy_and_motion": "Ag 73%, S 16%"}, {"frequency_cm-1": 31, "symmetry": "A2", "area_percent_of_strongest": null, "kinetic_energy_and_motion": "Ag 73%"}, {"frequency_cm-1": 31, "symmetry": "B2", "area_percent_of_strongest": null, "kinetic_energy_and_motion": "Ag 82%"}, {"frequency_cm-1": 34, "symmetry": "B1", "area_percent_of_strongest": null, "kinetic_energy_and_motion": "Ag 82%"}, {"frequency_cm-1": 34, "symmetry": "A1", "area_percent_of_strongest": null, "kinetic_energy_and_motion": "Ag 76%"}, {"frequency_cm-1": 36, "symmetry": "B2", "area_percent_of_strongest": null, "kinetic_energy_and_motion": "Ag 82%"}, {"frequency_cm-1": 36, "symmetry": "A2", "area_percent_of_strongest": null, "kinetic_energy_and_motion": "Ag 50%, Cd 31%, S 15%"}, {"frequency_cm-1": 37, "symmetry": "A1", "area_percent_of_strongest": null, "kinetic_energy_and_motion": "Ag 64%, Cd 22%"}, {"frequency_cm-1": 38, "symmetry": "B2", "area_percent_of_strongest": null, "kinetic_energy_and_motion": "Ag 45%, Cd 31%, S 16%"}, {"frequency_cm-1": 39, "symmetry": "A2", "area_percent_of_strongest": null, "kinetic_energy_and_motion": "Ag 76%"}, {"frequency_cm-1": 43, "symmetry": "A1", "area_percent_of_strongest": null, "kinetic_energy_and_motion": "Ag 45%, Cd 36%"}, {"frequency_cm-1": 44, "symmetry": "B1", "area_percent_of_strongest": null, "kinetic_energy_and_motion": "Ag 54%, Cd 32%"}, {"frequency_cm-1": 47, "symmetry": "B1", "area_percent_of_strongest": null, "kinetic_energy_and_motion": "Ag 58%, Cd 32%"}, {"frequency_cm-1": 48, "symmetry": "A1", "area_percent_of_strongest": null, "kinetic_energy_and_motion": "Ag 62%, Cd 25%"}, {"frequency_cm-1": 52, "symmetry": "A2", "area_percent_of_strongest": "<1", "kinetic_energy_and_motion": "Ag 66%, Cd 24%"}, {"frequency_cm-1": 54, "symmetry": "B2", "area_percent_of_strongest": "<1", "kinetic_energy_and_motion": "Ag 77%"}, {"frequency_cm-1": 58, "symmetry": "B2", "area_percent_of_strongest": "<1", "kinetic_energy_and_motion": "Ag 75%"}, {"frequency_cm-1": 59, "symmetry": "B1", "area_percent_of_strongest": "<1", "kinetic_energy_and_motion": "Ag 78%"}, {"frequency_cm-1": 62, "symmetry": "B1", "area_percent_of_strongest": "<1", "kinetic_energy_and_motion": "Ag 76%"}, {"frequency_cm-1": 64, "symmetry": "A2", "area_percent_of_strongest": "<1", "kinetic_energy_and_motion": "Ag 62%, Cd 19%"}, {"frequency_cm-1": 67, "symmetry": "A1", "area_percent_of_strongest": 8, "kinetic_energy_and_motion": "Ag 55%, Cd 23%"}, {"frequency_cm-1": 70, "symmetry": "A2", "area_percent_of_strongest": "<1", "kinetic_energy_and_motion": "Ag 48%, Cd 35%"}, {"frequency_cm-1": 71, "symmetry": "B1", "area_percent_of_strongest": "<1", "kinetic_energy_and_motion": "Cd 69%"}, {"frequency_cm-1": 71, "symmetry": "B2", "area_percent_of_strongest": "<1", "kinetic_energy_and_motion": "Cd 47%, Ag 32%"}, {"frequency_cm-1": 74, "symmetry": "A1", "area_percent_of_strongest": 2, "kinetic_energy_and_motion": "Ag 46%, Cd 35%"}, {"frequency_cm-1": 75, "symmetry": "A2", "area_percent_of_strongest": "<1", "kinetic_energy_and_motion": "Ag 48%, Cd 31%"}, {"frequency_cm-1": 76, "symmetry": "B2", "area_percent_of_strongest": "<1", "kinetic_energy_and_motion": "Ag 42%, Cd 40%"}, {"frequency_cm-1": 77, "symmetry": "A1", "area_percent_of_strongest": "<1", "kinetic_energy_and_motion": "Cd 45%, Ag 34%"}, {"frequency_cm-1": 89, "symmetry": "A2", "area_percent_of_strongest": "<1", "kinetic_energy_and_motion": "Cd 75%"}, {"frequency_cm-1": 93, "symmetry": "B2", "area_percent_of_strongest": "<1", "kinetic_energy_and_motion": "Cd 48%, Ag 37%"}, {"frequency_cm-1": 95, "symmetry": "B1", "area_percent_of_strongest": "<1", "kinetic_energy_and_motion": "Ag 52%, Cd 43%"}, {"frequency_cm-1": 118, "symmetry": "B2", "area_percent_of_strongest": 2, "kinetic_energy_and_motion": "Ge 33%, Ag 30%, S 26%"}, {"frequency_cm-1": 120, "symmetry": "B1", "area_percent_of_strongest": "<1", "kinetic_energy_and_motion": "Ge 39%, Ag 30%, S 27%"}, {"frequency_cm-1": 122, "symmetry": "A2", "area_percent_of_strongest": "<1", "kinetic_energy_and_motion": "Ge 47%, S 31%, Ag 20%; shifts GeS₄ groups"}, {"frequency_cm-1": 131, "symmetry": "A1", "area_percent_of_strongest": 2, "kinetic_energy_and_motion": "Ge 40%, S 27%, Ag 26%"}, {"frequency_cm-1": 134, "symmetry": "B1", "area_percent_of_strongest": 1, "kinetic_energy_and_motion": "S 34%, Ge 30%, Cd 24%"}, {"frequency_cm-1": 135, "symmetry": "B2", "area_percent_of_strongest": "<1", "kinetic_energy_and_motion": "Ge 53%, S 32%; shifts GeS₄ groups"}, {"frequency_cm-1": 137, "symmetry": "A1", "area_percent_of_strongest": 2, "kinetic_energy_and_motion": "Ge 38%, S 25%, Ag 21%"}, {"frequency_cm-1": 137, "symmetry": "A2", "area_percent_of_strongest": "<1", "kinetic_energy_and_motion": "Ge 45%, S 27%, Ag 17%"}, {"frequency_cm-1": 146, "symmetry": "A2", "area_percent_of_strongest": "<1", "kinetic_energy_and_motion": "Ge 39%, S 23%, Ag 22%"}, {"frequency_cm-1": 150, "symmetry": "B2", "area_percent_of_strongest": "<1", "kinetic_energy_and_motion": "Ge 43%, S 23%, Ag 19%"}, {"frequency_cm-1": 150, "symmetry": "A1", "area_percent_of_strongest": "<1", "kinetic_energy_and_motion": "Ge 40%, S 23%, Ag 19%"}, {"frequency_cm-1": 155, "symmetry": "B1", "area_percent_of_strongest": "<1", "kinetic_energy_and_motion": "Ge 46%, S 25%, Ag 17%"}, {"frequency_cm-1": 188, "symmetry": "A1", "area_percent_of_strongest": 12, "kinetic_energy_and_motion": "S 88%; turns GeS₄ groups"}, {"frequency_cm-1": 194, "symmetry": "A2", "area_percent_of_strongest": 3, "kinetic_energy_and_motion": "S 91%; turns GeS₄ groups"}, {"frequency_cm-1": 200, "symmetry": "B2", "area_percent_of_strongest": "<1", "kinetic_energy_and_motion": "S 86%; turns GeS₄ groups"}, {"frequency_cm-1": 206, "symmetry": "B1", "area_percent_of_strongest": "<1", "kinetic_energy_and_motion": "S 88%; turns GeS₄ groups"}, {"frequency_cm-1": 211, "symmetry": "A1", "area_percent_of_strongest": 1, "kinetic_energy_and_motion": "S 81%; turns GeS₄ groups"}, {"frequency_cm-1": 211, "symmetry": "A2", "area_percent_of_strongest": 2, "kinetic_energy_and_motion": "S 88%; turns GeS₄ groups"}, {"frequency_cm-1": 211, "symmetry": "B1", "area_percent_of_strongest": 4, "kinetic_energy_and_motion": "S 75%, Ge 17%; bends GeS₄ groups"}, {"frequency_cm-1": 215, "symmetry": "A2", "area_percent_of_strongest": 3, "kinetic_energy_and_motion": "S 83%; turns GeS₄ groups"}, {"frequency_cm-1": 215, "symmetry": "B2", "area_percent_of_strongest": "<1", "kinetic_energy_and_motion": "S 86%; stretches Ag–S"}, {"frequency_cm-1": 220, "symmetry": "A1", "area_percent_of_strongest": 18, "kinetic_energy_and_motion": "S 84%; stretches Ag–S"}, {"frequency_cm-1": 227, "symmetry": "B1", "area_percent_of_strongest": 2, "kinetic_energy_and_motion": "S 91%; stretches Ag–S"}, {"frequency_cm-1": 227, "symmetry": "B2", "area_percent_of_strongest": 1, "kinetic_energy_and_motion": "S 91%; bends GeS₄ groups"}, {"frequency_cm-1": 231, "symmetry": "A1", "area_percent_of_strongest": 15, "kinetic_energy_and_motion": "S 97%; bends GeS₄ groups"}, {"frequency_cm-1": 233, "symmetry": "A2", "area_percent_of_strongest": 4, "kinetic_energy_and_motion": "S 96%; bends GeS₄ groups"}, {"frequency_cm-1": 233, "symmetry": "B2", "area_percent_of_strongest": "<1", "kinetic_energy_and_motion": "S 92%; stretches Ag–S"}, {"frequency_cm-1": 234, "symmetry": "B1", "area_percent_of_strongest": 5, "kinetic_energy_and_motion": "S 91%; bends GeS₄ groups"}, {"frequency_cm-1": 247, "symmetry": "B1", "area_percent_of_strongest": "<1", "kinetic_energy_and_motion": "S 89%; stretches Cd–S and Ag–S"}, {"frequency_cm-1": 249, "symmetry": "B2", "area_percent_of_strongest": 4, "kinetic_energy_and_motion": "S 85%; bends GeS₄ groups"}, {"frequency_cm-1": 250, "symmetry": "A2", "area_percent_of_strongest": "<1", "kinetic_energy_and_motion": "S 83%; stretches Cd–S and Ag–S"}, {"frequency_cm-1": 250, "symmetry": "A1", "area_percent_of_strongest": 10, "kinetic_energy_and_motion": "S 86%; stretches Cd–S and Ag–S"}, {"frequency_cm-1": 252, "symmetry": "B2", "area_percent_of_strongest": 3, "kinetic_energy_and_motion": "S 95%; turns GeS₄ groups"}, {"frequency_cm-1": 254, "symmetry": "B1", "area_percent_of_strongest": 3, "kinetic_energy_and_motion": "S 87%; stretches Cd–S"}, {"frequency_cm-1": 260, "symmetry": "A1", "area_percent_of_strongest": 9, "kinetic_energy_and_motion": "S 88%; bends GeS₄ groups"}, {"frequency_cm-1": 263, "symmetry": "A2", "area_percent_of_strongest": 3, "kinetic_energy_and_motion": "S 91%; bends GeS₄ groups"}, {"frequency_cm-1": 271, "symmetry": "A1", "area_percent_of_strongest": 9, "kinetic_energy_and_motion": "S 88%; bends GeS₄ groups"}, {"frequency_cm-1": 274, "symmetry": "A2", "area_percent_of_strongest": "<1", "kinetic_energy_and_motion": "S 87%; bends GeS₄ groups"}, {"frequency_cm-1": 276, "symmetry": "B2", "area_percent_of_strongest": 2, "kinetic_energy_and_motion": "S 83%; bends GeS₄ groups"}, {"frequency_cm-1": 276, "symmetry": "B1", "area_percent_of_strongest": 1, "kinetic_energy_and_motion": "S 88%; bends GeS₄ groups"}, {"frequency_cm-1": 283, "symmetry": "B1", "area_percent_of_strongest": "<1", "kinetic_energy_and_motion": "S 91%; bends GeS₄ groups"}, {"frequency_cm-1": 289, "symmetry": "A1", "area_percent_of_strongest": 19, "kinetic_energy_and_motion": "S 88%; bends GeS₄ groups"}, {"frequency_cm-1": 289, "symmetry": "B2", "area_percent_of_strongest": 2, "kinetic_energy_and_motion": "S 88%; bends GeS₄ groups"}, {"frequency_cm-1": 296, "symmetry": "A2", "area_percent_of_strongest": 2, "kinetic_energy_and_motion": "S 88%; bends GeS₄ groups"}, {"frequency_cm-1": 355, "symmetry": "B1", "area_percent_of_strongest": "<1", "kinetic_energy_and_motion": "S 98%; stretches Ge–S symmetrically"}, {"frequency_cm-1": 355, "symmetry": "A2", "area_percent_of_strongest": "<1", "kinetic_energy_and_motion": "S 99%; stretches Ge–S symmetrically"}, {"frequency_cm-1": 355, "symmetry": "B2", "area_percent_of_strongest": "<1", "kinetic_energy_and_motion": "S 96%; stretches Ge–S symmetrically"}, {"frequency_cm-1": 357, "symmetry": "A1", "area_percent_of_strongest": 100, "kinetic_energy_and_motion": "S 97%; stretches Ge–S symmetrically"}, {"frequency_cm-1": 363, "symmetry": "A1", "area_percent_of_strongest": 7, "kinetic_energy_and_motion": "S 73%, Ge 27%; stretches Ge–S antisymmetrically"}, {"frequency_cm-1": 365, "symmetry": "B2", "area_percent_of_strongest": "<1", "kinetic_energy_and_motion": "S 71%, Ge 29%; stretches Ge–S antisymmetrically"}, {"frequency_cm-1": 369, "symmetry": "A1", "area_percent_of_strongest": 3, "kinetic_energy_and_motion": "S 70%, Ge 30%; stretches Ge–S antisymmetrically"}, {"frequency_cm-1": 371, "symmetry": "B1", "area_percent_of_strongest": "<1", "kinetic_energy_and_motion": "S 70%, Ge 30%; stretches Ge–S antisymmetrically"}, {"frequency_cm-1": 371, "symmetry": "A2", "area_percent_of_strongest": 1, "kinetic_energy_and_motion": "S 71%, Ge 29%; stretches Ge–S antisymmetrically"}, {"frequency_cm-1": 375, "symmetry": "B2", "area_percent_of_strongest": "<1", "kinetic_energy_and_motion": "S 73%, Ge 27%; stretches Ge–S antisymmetrically"}, {"frequency_cm-1": 375, "symmetry": "A2", "area_percent_of_strongest": "<1", "kinetic_energy_and_motion": "S 68%, Ge 32%; stretches Ge–S antisymmetrically"}, {"frequency_cm-1": 377, "symmetry": "A1", "area_percent_of_strongest": 2, "kinetic_energy_and_motion": "S 74%, Ge 26%; stretches Ge–S antisymmetrically"}, {"frequency_cm-1": 379, "symmetry": "B1", "area_percent_of_strongest": "<1", "kinetic_energy_and_motion": "S 69%, Ge 31%; stretches Ge–S antisymmetrically"}, {"frequency_cm-1": 380, "symmetry": "A2", "area_percent_of_strongest": "<1", "kinetic_energy_and_motion": "S 73%, Ge 27%; stretches Ge–S antisymmetrically"}, {"frequency_cm-1": 383, "symmetry": "B1", "area_percent_of_strongest": "<1", "kinetic_energy_and_motion": "S 69%, Ge 31%; stretches Ge–S antisymmetrically"}, {"frequency_cm-1": 398, "symmetry": "B2", "area_percent_of_strongest": "<1", "kinetic_energy_and_motion": "S 68%, Ge 32%; stretches Ge–S antisymmetrically"}], "optical_modes_by_where_symmetry_allows_them": {"Raman": "24A2", "Raman and infrared": "23A1 + 23B1 + 23B2"}, "mean_electronic_permittivity": 6.26}, "structure": {"cell": {"a": 13.821, "b": 8.041, "c": 6.639}, "sites": [["Ag", "4a", 0.0758, 0.2413, 0], ["Ag", "4a", 0.1604, 0.9995, 0.482], ["Cd", "4a", 0.1583, 0.4877, 0.4908], ["Ge", "4a", 0.0902, 0.7424, 0.9971], ["S", "4a", 0.0606, 0.2417, 0.615], ["S", "4a", 0.092, 0.7455, 0.6621], ["S", "4a", 0.164, 0.5132, 0.1074], ["S", "4a", 0.1648, 0.973, 0.1041]], "relaxed_in": "r²SCAN", "starting_structure": "a calculated one from the Materials Project"}, "ground_state": {"method": "r²SCAN", "program": "dft", "energy_above_hull_meV_per_atom": 0, "magnetic_order": "none"}, "notes_on_the_results": {"notes": ["Its lines under 50 cm⁻¹ aren't counted among the strongest, in the shares or in the efficiencies. They lie close to the laser's own line, and their areas go nearly as the inverse square of an unsure frequency. As calculated, and in percent of the strongest line above 50 cm⁻¹, those areas are under 1 at 27, 4 at 28, 2 at 29, under 1 at 31, under 1 at 31, under 1 at 34, under 1 at 34, under 1 at 36, 3 at 36, 4 at 37, under 1 at 38, under 1 at 39, 1 at 43, 2 at 44, under 1 at 47 and 4 at 48 cm⁻¹.", "In the vibration at 357 cm⁻¹, with the largest move of an atom taken as 0.1 Å, the first-order changes of length include +0.03 to +0.11 Å for Ge–S (2.22 to 2.24 Å long), −0.03 to −0.01 Å for Ag–S (2.52 to 2.60 Å long, and changing most at 2.57) and −0.04 to −0.03 Å for Cd–S (2.53 to 2.56 Å long, and changing most at 2.55).", "For the three strongest lines above 50 cm⁻¹, the sites with at least 15% of the kinetic energy are: S3 (37%), S1 (30%) and S2 (21%) in the A1 line at 357 cm⁻¹; S1 (33%) and S2 (32%) in the A1 line at 289 cm⁻¹; S4 (34%), S1 (30%) and S2 (19%) in the A1 line at 220 cm⁻¹. An element's sites are numbered in the structure's order.", "With a least direct gap of only 1.32 eV in r²SCAN, the Raman strengths are rough, and in our test a gap of 1.2 eV gave ZnO the wrong strongest line. They grow fast as a gap narrows, so any error in the gap shows in them, and a laser of 2.33 eV that is near the real gap, or above it, gives other strengths, by resonance.", "A separate calculation of its harmonic spectrum, by frozen waves, found no imaginary mode at its own wavevectors."]}, "run_times": {"this_property": ["r²SCAN DFPT Γ-point phonons, permittivity and Born charges with their ground state (32 atoms, 36 k-points, further k-points of its own for the field's response): 20 s on one H100 GPU.", "r²SCAN DFPT Raman tensors and χ⁽²⁾ with their ground state (32 atoms, 24 k-points, 192-point k-mesh for the density and further k-points of its own for the field's response): 36 min on 16 vCPUs (Intel Xeon).", "Together these used 9.6 vCPU-hours and 20 s of an H100."]}}